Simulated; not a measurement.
{"formula": "LaCuOSe", "space_group": "P4/nmm", "property": "relaxed structure and ground state", "method": {"name": "vdW-DF-cx", "program": "VASP 6.6.1", "in_general": "The crystal is relaxed with density functional theory in VASP, a plane-wave PAW code, using vdW-DF-cx, a nonlocal van der Waals functional, with spin. DFT starts from a learned potential's guess (PET-MAD or PET-OMat) where that lies near the starting structure, and from the starting structure too where the guess goes far. A few collinear magnetic orders are tried wherever a moment survives, and the relaxation keeps the starting symmetry unless such an order lowers it. All this is at 0 K, for perfectly ordered crystals, without zero-point energy, spin–orbit coupling or a Hubbard U. VASP gives the energies, forces and stresses, and our own optimiser moves the atoms and the cell, with the stress corrected for the finite cutoff."}, "structure": {"origin_choice": 2, "cell": {"a": 4.034, "c": 8.623}, "sites": [["La", "2c", 0.25, 0.25, 0.3571], ["Cu", "2a", 0.75, 0.25, 0], ["O", "2b", 0.75, 0.25, 0.5], ["Se", "2c", 0.25, 0.25, 0.8286]], "relaxed_in": "vdW-DF-cx", "starting_structure": "a measured one from the Crystallography Open Database", "before_relaxation": {"space_group": "P4/nmm", "origin_choice": 2, "cell": {"a": 4.067, "c": 8.798}, "sites": [["La", "2c", 0.25, 0.25, 0.3602], ["Cu", "2a", 0.75, 0.25, 0], ["O", "2b", 0.75, 0.25, 0.5], ["Se", "2c", 0.25, 0.25, 0.8302]]}}, "values": {"volume_Å3_per_atom": 17.54, "density_g_per_cm3": 7.04, "formation_energy_eV_per_atom": -2.086, "band_gap_eV": 1.5, "least_direct_gap_eV": 1.5, "magnetic_order": "none"}, "measured": ["Measured at an unlisted temperature: a = 4.067 Å and c = 8.798 Å (Ueda and Hosono, Thin Solid Films 411, 115, 2002; COD 1532344). The relaxed volume is 3.6% smaller. In the measured cell, the relaxed fractional coordinates put every atom within 0.03 Å of its measured place."], "notes_on_the_results": {"notes": ["Relaxed LaCuOSe: space group P4/nmm, 8 atoms in the primitive cell, 17.54 Å³ per atom, 7.04 g/cm³", "Neighbours: La has 4 O at 2.36 Å and 4 Se at 3.27 Å [1 more Se at 4.07 Å]. Cu has 4 Se at 2.50 Å and 4 Cu at 2.85 Å [CuSe₄ tetrahedron]. O has 4 La at 2.36 Å. Se has 4 Cu at 2.50 Å and 4 La at 3.27 Å. The shortest La–Cu distance is 3.68 Å and La–La 3.77 Å.", "Formation energy: −2.086 eV per atom, from double hcp La (space group P6_3/mmc), fcc Cu (space group Fm-3m), O₂ molecules and trigonal Se (space group P3_121).", "Magnetism: no moments survive from a start with parallel spins.", "Band gap (vdW-DF-cx): 1.50 eV, direct, at Γ."]}, "run_times": {"this_calculation": ["VASP, vdW-DF-cx single point, 2 runs (8 atoms): 46 s (32 k-points, spin-polarised, light settings) and 78 s (144 k-points) on 16 vCPUs (AMD EPYC).", "The learned potential PET-OMat, finite-difference Hessian to precondition DFT's relaxation (8 atoms): 8 s on 4 vCPUs (Intel Xeon).", "VASP, vdW-DF-cx relaxation (8 atoms, 32 k-points, 3 steps): 85 s on 16 vCPUs (AMD EPYC).", "VASP, vdW-DF-cx single point with band energies (8 atoms, 64 k-points, bands at 66 k-points): 55 s on 16 vCPUs (AMD EPYC).", "Together these used 71 vCPU-minutes."]}}